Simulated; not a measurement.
{"material": "YPd₃ on 4H-SiC(0001)", "family": "contacts to silicon carbide", "design": {"semiconductor": "4H-SiC", "face": "(0001)", "contact": "YPd3"}, "name": "YPd₃ on 4H-SiC(0001)", "semiconductor": "4H-SiC", "semiconductor_face": "(0001)", "contact": "YPd3", "contact_structure": "relaxed from COD 1522384", "contact_space_group": "Pm-3m", "spin": "none, so any magnetic order is left out", "terminating_element": null, "segregated_element": null, "method": "Periodic cells of alternating semiconductor and contact, each with two interfaces and its own orientation of the contact, which takes the strain. The learned potential PET-MAD chose each cell's endings and arrangement. Our DFT code then relaxed all but the semiconductor's middle in r²SCAN (PAW, 480 eV). A barrier joins r²SCAN's Fermi level to the bulk's HSE06 band edges through the electrostatic potential in that middle, with spin–orbit coupling in the valence edge. It is the named face's, and the interface energy is the mean of that face's and the opposite one's. The interface energy is against the bulk semiconductor and the strained contact, whose strain energy is the learned potential's, at the chemical potentials given, which are in the middle of any range that is left free, and against the pure element for any added atoms. That with no reservoir has each cell at the potentials that favour it least, of those that the two crystals allow. A relaxation has settled once its forces are under 0.12 eV/Å and the next step promises under 0.03 eV, or once they are under 0.35 eV/Å and two steps have gained under 0.03 eV.", "check_against_measurements": {"summary": "This method failed its comparison with measurements on such contacts. Against 8 published barriers of cleanly laid or reacted contacts on bare 6H-SiC, it was 0.39 eV off (root mean square), and 0.18 eV too high on average. Seven more, on oxygen-covered 3C-SiC, were 0.71 eV too low. Over all 15, the difference between two contacts was 0.51 eV off, which is worse than the 0.41 eV of predicting none, and had the right sign in only 12 of 23 pairs that differ by 0.2 eV or more. Most compounds, and interface energies, are unchecked. The calculated gaps are 0.11 to 0.14 eV under the measured ones in Hara's thesis (Kyoto University). So these values are this method's, and aren't known to be a real contact's.", "properties": {}}, "notes": ["with one cell, the barrier is that of the arrangement found, and another search could give a different one", "on this polar face the barrier is rough, as the potential's slope in the semiconductor's middle is followed in a straight line to the face", "every interface is clean and at 0 K; the search lets the outer 3 to 4 Å of each crystal mix, which for a reactive metal can take up most or all of the contact, as that may be only 11 Å thick", "the search is short and can miss the lowest arrangement, and the barriers have no image lowering or band bending", "the k-mesh is shifted to leave out the zone's centre, so states at a band's very edge aren't sampled; a negative barrier means that the Fermi level lies in the band, and its size is rough", "VASP supplied the band edges' small steps from the k-mesh to the true extrema, and the spin–orbit shift", "the search could add or remove outer atoms, so the element that meets the contact needn't be the one that usually ends this face"], "electron_barrier_eV": 1.4, "hole_barrier_eV": 1.74, "hse06_band_gap_eV": 3.14, "interface_energy_J_per_m2": 1.23, "interface_energy_with_no_reservoir_J_per_m2": 2.11, "values_are": "means over the cells", "cells_without_a_result": 0, "barrier_standard_error_eV": 0.27, "barrier_standard_error_is": "from the 0.27 eV by which such a contact's cells usually scatter", "chemical_potentials_against_the_elements_eV": {"Si": -0.36, "C": -0.36, "Y": -1.81, "Pd": -0.6}, "cells": [{"contact_face": "(111)", "contact_strains_percent": [6.2, 6.2], "area_angstrom2": 32.8, "formula": "C32Pd18Si37Y5", "electron_barrier_eV": 1.4, "hole_barrier_eV": 1.74, "interface_energy_J_per_m2": 1.23, "rough_electron_barrier_at_the_opposite_face_eV": 0.78, "k_mesh": [6, 6, 1], "largest_force_eV_per_angstrom": 0.048, "relaxation_settled": true, "thickest_mixed_layer_angstrom": 0.6, "contact_atoms": 23, "contact_atoms_over_3.6_angstrom_from_the_semiconductors": 12, "structure_from_the_learned_potential": {"lattice_angstrom": [[6.152, 0.0, 0.0], [-3.076, 5.327, 0.0], [-0.445, -1.004, 35.244]], "species": ["Y", "Pd", "Pd", "Pd", "Pd", "Pd", "Pd", "Pd", "Si", "Si", "Si", "Si", "C", "C", "C", "C", "Si", "Si", "Si", "Si", "C", "C", "C", "C", "Si", "Si", "Si", "Si", "C", "C", "C", "C", "Si", "Si", "Si", "Si", "C", "C", "C", "C", "Si", "Si", "Si", "Si", "C", "C", "C", "C", "Si", "Si", "Si", "Si", "C", "C", "C", "C", "Si", "Si", "Si", "Si", "C", "C", "C", "C", "Si", "Si", "Si", "Si", "C", "C", "C", "C", "Si", "Si", "Si", "Si", "Pd", "Pd", "Y", "Si", "Pd", "Pd", "Pd", "Y", "Pd", "Y", "Pd", "Pd", "Pd", "Y", "Pd", "Pd"], "cartesian_positions_angstrom": [[4.607, 0.882, -13.723], [0.056, 3.516, -13.512], [3.019, 3.526, -13.508], [1.534, 0.966, -13.507], [-0.016, 5.315, -11.249], [-3.059, 5.313, -11.241], [-1.539, 2.676, -11.243], [1.538, 2.662, -11.225], [1.537, 4.439, -9.753], [3.076, 1.77, -9.753], [0.002, 1.772, -9.753], [-1.532, 4.436, -9.724], [1.538, 4.437, -7.879], [3.075, 1.773, -7.879], [0.001, 1.774, -7.878], [-1.538, 4.437, -7.861], [4.614, 0.886, -7.242], [0.002, 3.548, -7.237], [3.075, 3.548, -7.237], [1.538, 0.887, -7.237], [0.001, 3.55, -5.354], [1.538, 0.888, -5.354], [3.075, 3.55, -5.355], [4.614, 0.887, -5.357], [1.538, 4.439, -4.716], [3.076, 1.775, -4.716], [-1.538, 4.439, -4.717], [0.0, 1.775, -4.716], [1.538, 4.44, -2.836], [3.076, 1.776, -2.836], [-1.538, 4.44, -2.836], [0.0, 1.776, -2.836], [0.0, 0.0, -2.205], [-1.538, 2.664, -2.205], [3.076, 0.0, -2.205], [1.538, 2.664, -2.205], [0.0, 0.0, -0.312], [-1.538, 2.664, -0.312], [3.076, 0.0, -0.312], [1.538, 2.664, -0.312], [1.538, 4.44, 0.312], [3.076, 1.776, 0.312], [-1.538, 4.44, 0.312], [0.0, 1.776, 0.312], [1.538, 4.44, 2.199], [3.076, 1.776, 2.199], [-1.538, 4.44, 2.199], [0.0, 1.776, 2.199], [0.0, 3.552, 2.83], [1.538, 0.888, 2.83], [3.076, 3.552, 2.83], [4.614, 0.888, 2.83], [-0.001, 3.552, 4.73], [1.536, 0.891, 4.738], [3.08, 3.552, 4.719], [4.614, 0.888, 4.726], [1.545, 4.436, 5.337], [3.081, 1.783, 5.348], [-1.541, 4.437, 5.351], [-0.007, 1.779, 5.356], [1.554, 4.428, 7.218], [3.083, 1.787, 7.243], [-1.542, 4.442, 7.252], [-0.018, 1.783, 7.262], [0.023, 5.324, 7.81], [1.532, 2.658, 7.864], [3.068, 5.332, 7.878], [4.605, 2.677, 7.916], [0.066, 5.313, 9.658], [1.515, 2.625, 9.754], [6.136, 0.009, 9.791], [4.593, 2.695, 9.917], [-1.475, 4.574, 10.371], [3.024, 1.698, 10.392], [1.538, 4.4, 10.431], [-0.002, 1.76, 10.493], [2.47, 0.616, 12.518], [1.174, 3.695, 12.7], [4.087, 3.187, 12.797], [0.325, 1.36, 13.016], [-2.012, 5.135, 14.867], [2.532, 2.5, 14.938], [-0.457, 2.649, 14.951], [1.134, 5.316, 14.99], [2.635, 4.29, 17.173], [1.071, 1.609, 17.195], [-0.445, 4.341, 17.185], [4.155, 1.714, 17.199], [2.595, 0.812, 19.431], [-1.978, 3.456, 19.525], [-0.426, 0.79, 19.424], [1.092, 3.388, 19.419]]}, "structure_relaxed_in_r2scan": {"lattice_angstrom": [[6.152, 0.0, 0.0], [-3.076, 5.327, 0.0], [-0.47, -1.04, 35.238]], "species": ["Y", "Pd", "Pd", "Pd", "Pd", "Pd", "Pd", "Pd", "Si", "Si", "Si", "Si", "C", "C", "C", "C", "Si", "Si", "Si", "Si", "C", "C", "C", "C", "Si", "Si", "Si", "Si", "C", "C", "C", "C", "Si", "Si", "Si", "Si", "C", "C", "C", "C", "Si", "Si", "Si", "Si", "C", "C", "C", "C", "Si", "Si", "Si", "Si", "C", "C", "C", "C", "Si", "Si", "Si", "Si", "C", "C", "C", "C", "Si", "Si", "Si", "Si", "C", "C", "C", "C", "Si", "Si", "Si", "Si", "Pd", "Pd", "Y", "Si", "Pd", "Pd", "Pd", "Y", "Pd", "Y", "Pd", "Pd", "Pd", "Y", "Pd", "Pd"], "cartesian_positions_angstrom": [[4.616, 0.874, -13.717], [0.032, 3.523, -13.53], [3.045, 3.534, -13.524], [1.532, 0.93, -13.524], [-0.021, 5.311, -11.242], [-3.042, 5.308, -11.228], [-1.536, 2.685, -11.243], [1.543, 2.662, -11.242], [1.537, 4.436, -9.764], [3.078, 1.773, -9.767], [0.003, 1.779, -9.764], [-1.526, 4.429, -9.717], [1.538, 4.437, -7.88], [3.074, 1.776, -7.882], [0.001, 1.776, -7.88], [-1.537, 4.438, -7.853], [4.614, 0.887, -7.248], [0.003, 3.549, -7.238], [3.073, 3.549, -7.24], [1.538, 0.89, -7.24], [0.001, 3.55, -5.348], [1.538, 0.889, -5.349], [3.074, 3.55, -5.349], [4.613, 0.888, -5.354], [1.538, 4.439, -4.721], [3.076, 1.776, -4.721], [-1.538, 4.439, -4.722], [-0.0, 1.775, -4.721], [1.538, 4.44, -2.836], [3.076, 1.776, -2.836], [-1.538, 4.44, -2.836], [0.0, 1.776, -2.836], [0.0, 0.0, -2.205], [-1.538, 2.664, -2.205], [3.076, 0.0, -2.205], [1.538, 2.664, -2.205], [0.0, 0.0, -0.312], [-1.538, 2.664, -0.312], [3.076, 0.0, -0.312], [1.538, 2.664, -0.312], [1.538, 4.44, 0.312], [3.076, 1.776, 0.312], [-1.538, 4.44, 0.312], [0.0, 1.776, 0.312], [1.538, 4.44, 2.199], [3.076, 1.776, 2.199], [-1.538, 4.44, 2.199], [0.0, 1.776, 2.199], [0.0, 3.552, 2.83], [1.538, 0.888, 2.83], [3.076, 3.552, 2.83], [4.614, 0.888, 2.83], [-0.003, 3.56, 4.726], [1.534, 0.898, 4.735], [3.077, 3.559, 4.711], [4.612, 0.895, 4.721], [1.544, 4.444, 5.339], [3.079, 1.793, 5.349], [-1.546, 4.444, 5.354], [-0.011, 1.787, 5.36], [1.55, 4.442, 7.214], [3.078, 1.802, 7.236], [-1.551, 4.453, 7.248], [-0.021, 1.795, 7.258], [0.016, 5.338, 7.805], [1.527, 2.673, 7.868], [3.061, 5.348, 7.89], [4.603, 2.689, 7.922], [0.059, 5.335, 9.643], [1.525, 2.659, 9.753], [6.138, 0.032, 9.801], [4.598, 2.712, 9.908], [-1.473, 4.582, 10.37], [3.026, 1.719, 10.386], [1.527, 4.437, 10.446], [0.013, 1.788, 10.502], [2.544, 0.513, 12.478], [1.193, 3.632, 12.675], [4.172, 3.117, 12.745], [0.507, 1.359, 13.128], [-2.004, 5.053, 14.879], [2.546, 2.434, 14.888], [-0.478, 2.574, 14.954], [1.127, 5.237, 14.973], [2.618, 4.242, 17.148], [1.071, 1.575, 17.201], [-0.447, 4.293, 17.179], [4.134, 1.662, 17.171], [2.584, 0.761, 19.413], [-2.002, 3.412, 19.511], [-0.46, 0.742, 19.392], [1.074, 3.357, 19.398]]}}], "notes_on_the_results": {"notes": ["the search could add or remove atoms at the chemical potentials given, as if from a reservoir, and the interface energy includes what that gained; had the two crystals been their only source, with pure elements left over, the same cells would give 2.11 J/m², or less if those elements reacted in turn"]}, "run_times": ["structure search with the learned potential PET-MAD (92 atoms): 582 s on 16 vCPUs (AMD EPYC).", "r²SCAN relaxation in our DFT code (92 atoms): 132 s on 16 vCPUs (AMD EPYC).", "r²SCAN single point in our DFT code (92 atoms): 173 s on 16 vCPUs (AMD EPYC)."]}